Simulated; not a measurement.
{"formula": "InGa2N3", "space_group": "Cc", "property": "Seebeck coefficient against doping and temperature", "of": {"carriers": "electrons"}, "method": {"name": "Boltzmann equation at a constant relaxation time, on HSE06's bands with spin–orbit coupling, as our own script fitted them to its levels and r²SCAN's", "program": "The DFT code and BoltzTraP2 26.3.1", "known_error": "In our only tests with gaps over 1 eV in r²SCAN, on three oxides and TiCoSb, whose gaps reach 2.2 eV, it fell short of all 14 measured coefficients, typically by a third."}, "notes": ["BoltzTraP2 interpolated the bands from 525 k-points that symmetry leaves distinct, and misses further points near the edges by about 2 meV.", "Each mass is that of one parabolic band with as many electrons and the same conductivity or Seebeck coefficient.", "The values without an axis are for grains of all orientations side by side. In so low a symmetry the axes are the conductivity's principal ones, which are found anew at each doping and temperature.", "While one sign of carrier conducts, the coefficient depends on how the relaxation time changes with energy, and not on its length. The second set of values has scattering in proportion to the density of states, which in doped crystals missed measurements by more, nearly always falling short, and sometimes had the wrong sign.", "The highest power factor is sought among the dopings of 10¹⁷ to 10²¹ per cm³ that give the coefficient the carriers' own sign, and leave the Fermi level within 0.5 eV of the gap.", "Doping only moves the Fermi level in the static crystal's bands, which is crude at 10²¹ per cm³. Phonon drag and polarons are left out, and whether the crystal can be so doped or so heated isn't calculated.", "The remaining notes are on the crystal's structure and ground state.", "The gap in r²SCAN is typically 20 to 30% too narrow, by our tests."], "caution": "Some of these results are doubtful; see the notes after them.", "values": {"net_doping_per_cm3": [1e+18, 1e+19, 1e+20, 1e+21], "seebeck_coefficient_microvolt_per_K": {"300 K": [-254, -94, -25, null], "600 K": [-344, -162, -50, null], "900 K": [-400, -211, -74, null]}, "seebeck_coefficient_with_scattering_by_density_of_states_microvolt_per_K": {"300 K": [-205, -60, -9, null], "600 K": [-290, -114, -19, null], "900 K": [-342, -156, -31, null]}, "seebeck_coefficient_by_axis_microvolt_per_K": {"best conducting": {"300 K": [-254, -94, -25, null], "600 K": [-344, -162, -50, null], "900 K": [-400, -211, -74, null]}, "second": {"300 K": [-254, -94, -25, null], "600 K": [-344, -162, -50, null], "900 K": [-400, -211, -74, null]}, "third": {"300 K": [-254, -94, -25, null], "600 K": [-344, -162, -50, null], "900 K": [-400, -211, -74, null]}}, "conductivity_over_relaxation_time_1e18_per_ohm_m_s": {"300 K": [0.18, 1.7, 13, null], "600 K": [0.17, 1.6, 12, null], "900 K": [0.16, 1.5, 12, null]}, "conductivity_over_relaxation_time_by_axis_1e18_per_ohm_m_s": {"best conducting": {"300 K": [0.18, 1.7, 13, null], "600 K": [0.17, 1.6, 13, null], "900 K": [0.16, 1.5, 12, null]}, "second": {"300 K": [0.18, 1.7, 13, null], "600 K": [0.17, 1.6, 12, null], "900 K": [0.16, 1.5, 12, null]}, "third": {"300 K": [0.18, 1.6, 12, null], "600 K": [0.16, 1.6, 12, null], "900 K": [0.15, 1.5, 12, null]}}, "fermi_level_above_the_conduction_band_bottom_eV": {"300 K": [0.0, 0.1, 0.43, null], "600 K": [-0.07, 0.08, 0.42, null], "900 K": [-0.16, 0.04, 0.41, null]}, "conductivity_mass_in_electron_masses": {"300 K": [0.16, 0.17, 0.22, null], "600 K": [0.17, 0.18, 0.23, null], "900 K": [0.18, 0.19, 0.23, null]}, "seebeck_mass_in_electron_masses": {"300 K": [0.15, 0.16, 0.18, null], "600 K": [0.16, 0.16, 0.18, null], "900 K": [0.16, 0.16, 0.18, null]}, "highest_power_factor_over_relaxation_time_1e10_W_per_m_K2_s": {"300 K": 1.6, "600 K": 4.3, "900 K": 7.7}, "doping_at_that_power_factor_per_cm3": {"300 K": 5e+18, "600 K": 2e+19, "900 K": 3e+19}, "seebeck_coefficient_at_that_power_factor_microvolt_per_K": {"300 K": -132, "600 K": -132, "900 K": -134}, "gap_of_these_bands_eV": 1.92}, "structure": {"cell": {"a": 5.701, "b": 9.916, "c": 5.679, "beta": 109.04}, "sites": [["In", "4a", 0, 0.0869, 0], ["Ga", "4a", 0.0009, 0.4173, 0.9982], ["Ga", "4a", 0.4985, 0.2455, 0.9978], ["N", "4a", 0.359, 0.4033, 0.1035], ["N", "4a", 0.3635, 0.2354, 0.6303], ["N", "4a", 0.3991, 0.0815, 0.1325]], "relaxed_in": "r²SCAN", "starting_structure": "a calculated one from the Alexandria database"}, "ground_state": {"method": "r²SCAN", "program": "dft", "energy_above_hull_meV_per_atom": 37, "magnetic_order": "none"}, "notes_on_the_results": {"notes": ["The bands are r²SCAN's, corrected by a fit to HSE06's own levels at 42 k-points. Near the edges the fit misses a point that is left out of it by about 2 meV, on average.", "The bands have a gap of 1.92 eV, against a gap of 1.16 eV in r²SCAN with spin–orbit coupling.", "Within 0.3 eV of their bottom, the conduction bands have minima at Γ (one valley).", "A null Seebeck coefficient at one doping is where the Fermi level would lie over 0.5 eV beyond the gap, which wasn't calculated.", "The remaining notes are on the crystal's structure and ground state.", "Another structure of this formula, one from the Materials Project in space group Cmc2_1, lies 25 meV per atom below the crystal."]}, "run_times": {"this_property": ["r²SCAN+SOC single point with band energies, 7 runs (12 atoms, 4×4×4 k-mesh): from 12 s (bands at 28 k-points) to 32 s (bands at 125 k-points) on 16 vCPUs, summing to 2.7 min.", "Gaussian-process model of a hybrid's correction to the bands, 3 runs: 2 to 5 s each on 4 vCPUs (Intel Xeon), summing to 10 s.", "HSE06+SOC single point with band energies, 2 runs (12 atoms, 3×3×3 k-mesh, light settings): 64 s (bands at 14 k-points) and 2.2 min (bands at 18 k-points) on 16 vCPUs (AMD EPYC).", "BoltzTraP2, band interpolation and Boltzmann transport (12 atoms, 12 bands, 525 irreducible k-points): 8 s on 4 vCPUs (Intel Xeon).", "BoltzTraP2, band interpolation and search for valleys (12 atoms, 12 bands, 525 irreducible k-points): 6 s on 4 vCPUs (Intel Xeon).", "Together these used 97 vCPU-minutes."]}}